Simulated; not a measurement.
{"formula": "Sr2CaPtO6", "space_group": "P2_1/c", "property": "magnetic ground state among collinear orders", "method": {"name": "r²SCAN", "program": "dft", "known_error": "On oxides and halides that come out as metals without a U in our tests, it told rightly whether a magnet has a net moment or is an antiferromagnet in 25 of 44, and gave moments to 32 of 38 that have no magnetic order. Its competing phases and elements may have used one too. Put on one zero, their energies agreed within 0.13 meV per atom in nine of ten, but about one magnetic run in fifty ended in another state."}, "notes": ["The moments are spins alone, and a site's is that within a sphere whose radius is about 0.4 of its atom's shortest bond.", "A label such as O1 counts that element's sites, in the structure's order.", "The values with spin–orbit coupling rest on a further run, with no atom moved and the spins started along c. All the others leave it out.", "Without a U, r²SCAN can turn an insulating oxide or halide with moments into a metal.", "The magnetic orders were compared without spin–orbit coupling, which is strong on Pt, and can change which is lowest.", "r²SCAN can give a metal moments that are too large, or that the real one lacks, and can choose the wrong order."], "caution": "Some of these results are doubtful; see the notes after them.", "structure": {"cell": {"a": 5.76, "b": 5.857, "c": 9.974, "beta": 124.85}, "sites": [["Sr", "4e", 0.2597, 0.0439, 0.75], ["Ca", "2a", 0, 0, 0], ["Pt", "2d", 0.5, 0, 0.5], ["O", "4e", 0.1921, 0.0215, 0.2696], ["O", "4e", 0.2682, 0.6917, 0.0391], ["O", "4e", 0.3558, 0.229, 0.0436]], "relaxed_in": "r²SCAN", "starting_structure": "a calculated one from the Alexandria database"}, "values": {"magnetic_order": "ferromagnetic", "kind_of_order_is_decided_in_this_method": true, "net_moment_μB_per_formula_unit": 2.0, "magnetisation_T": 0.17, "site_moments_μB": {"Pt": 0.62, "O1": 0.17, "O2": 0.18, "O3": 0.17}, "spin_polarisation_at_fermi_level_percent": -100, "whole_band_gap_of_the_insulating_spin_eV": 3.48, "with_spin_orbit": {"sizes_of_spin_moments_μB": {"Pt": 0.5, "O": 0.14}, "net_spin_moment_μB_per_formula_unit": 1.6}, "without_it_on_the_same_k_points": {"sizes_of_spin_moments_μB": {"Pt": 0.62, "O": 0.18}, "net_spin_moment_μB_per_formula_unit": 2.0}, "list_of_orders": [{"order": "parallel spins", "energy_meV_per_magnetic_atom": 0}, {"order": "spins opposed in half of the Pt–Pt pairs at 5.76 Å, none at 5.78 Å and none at 5.86 Å", "energy_meV_per_magnetic_atom": 20}, {"order": "spins opposed in none of the Pt–Pt pairs at 5.76 Å, half at 5.78 Å and none at 5.86 Å", "energy_meV_per_magnetic_atom": 29}, {"order": "spins opposed in all of the Pt–Pt pairs at 5.76 Å, none at 5.78 Å and none at 5.86 Å", "energy_meV_per_magnetic_atom": 35}]}, "ground_state": {"method": "r²SCAN", "program": "dft", "energy_above_hull_meV_per_atom": 26}, "notes_on_the_results": {"notes": ["By their coarse meshes of k-points, the list's energies can be several meV off.", "The polarisation is averaged over about 0.1 eV, and is negative since it favours the minority spin.", "This is the lowest state found from ten collinear starts. The list's distances and energies, per Pt, are from rougher runs with fewer k-points, on the structure relaxed from parallel spins. With the two compared states relaxed and with the full k-points, the best other state of short period lies 36 meV per Pt higher. An order that turns over less often, as with two layers up and two down, lies closer to parallel spins, at +19.1 meV per Pt with the full k-points, but isn't counted as the best other state. At least one more order whose period is longer than the shortest in its direction lies closer too, and isn't counted either. The list leaves out further states, from +41 up.", "It is a half-metal, with its gap in the majority spin.", "Spin–orbit coupling takes the ground state's density of states at the Fermi level from 0.38 to 0.26 per eV per atom.", "By the formula's charges, its Pt has four 5d electrons, and in an octahedron spin–orbit coupling usually leaves such an ion with no moment (J = 0). So the real crystal may well have no moments on Pt, and no order of them. In our tests K₂OsBr₆ and Ba₂YIrO₆ kept their moments even with the coupling, though both are really non-magnetic (Warzanowski et al., doi:10.1103/PhysRevB.108.125120, 2023; and Hammerath et al., arXiv:1707.06027, 2017)."]}}